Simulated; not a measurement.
{"formula": "In3GaO6", "space_group": "Cmc2_1", "property": "refractive index and optical absorption", "method": {"name": "r²SCAN by independent particles, moved to HSE06's gap, without excitons, local fields, phonons or spin–orbit coupling", "program": "dft", "known_error": "In our tests on 54 crystals with direct gaps over 1.2 eV, it missed the refractive index measured below the gap by 3% on average, while Abbe numbers were about a quarter too high, and absorption near the edge was often only half the measured."}, "notes": ["The onsets share the error of HSE06's gap. In our tests on 31 oxides and halides of Zn, Cd, Ga, In, Ge, Sn or Sb, HSE06's gap was nearly always narrower than the measured one, by 0.55 eV on average.", "The remaining notes are on the crystal's structure and ground state.", "The gap of an oxide of Zn, Cd, In or tetravalent Sn in r²SCAN is often half the real one."], "caution": "The crystal's structure or ground state is in some doubt; see the notes after the results.", "structure": {"cell": {"a": 8.538, "b": 10.866, "c": 5.226}, "sites": [["In", "4a", 0, 0.1008, 0], ["In", "8b", 0.1937, 0.3929, 0.0565], ["Ga", "4a", 0, 0.3061, 0.5945], ["O", "4a", 0, 0.2938, 0.2469], ["O", "4a", 0, 0.4512, 0.7831], ["O", "8b", 0.1588, 0.2278, 0.7785], ["O", "8b", 0.1634, 0.0256, 0.2713]], "relaxed_in": "r²SCAN", "starting_structure": "a calculated one from the Alexandria database"}, "values": {"refractive_index_at_long_wavelengths": 2.02, "electronic_permittivity": 4.06, "refractive_index_at_589_nm": 2.08, "refractive_index_at_589_nm_by_polarisation": {"along a": 2.08, "along b": 2.07, "along c": 2.1}, "birefringence_at_long_wavelengths": 0.034, "birefringence_at_589_nm": 0.033, "abbe_number": null, "onset_of_direct_absorption_at_1_per_μm_eV": 3.07, "onset_above_band_gap_eV": 0.84, "onset_of_direct_absorption_at_10_per_μm_eV": 3.89, "direct_absorption_at_589_nm_per_μm": 0, "efficiency_of_an_ideal_solar_cell_0.5_μm_thick_by_direct_absorption_percent": 5.3}, "ground_state": {"method": "r²SCAN", "program": "dft", "energy_above_hull_meV_per_atom": 83, "magnetic_order": "none"}, "notes_on_the_results": {"notes": ["Every transition is moved up by 0.92 eV, which makes the least direct gap 2.24 eV, as in HSE06. That is also its band gap.", "The transition across r²SCAN's least direct gap, at Γ, is weak: its Kane energy 2|p|²/m is 0.07 eV, as a mean over polarisations (0.22 along a, 0.00 along b and 0.00 along c). The first transition at that point whose mean Kane energy is 1 eV or more lies 0.85 eV higher.", "Direct absorption that is under 1 per μm, but can still matter in a thick piece, begins at the least direct gap of 2.24 eV.", "Some polarisation reaches 1 per μm at 2.73 eV, and at 3.24 eV all of them do, a spread of 0.50 eV. By axis, it is first reached at 3.24 eV along a, 3.07 eV along b and 2.73 eV along c.", "The mean index rises by 0.0651 from 656 to 486 nm, for an Abbe number of 16.7, which doesn't count, since the crystal absorbs at or near those wavelengths.", "Sunlight (AM1.5G) offers 10.0 mA/cm² above the band gap of 2.24 eV, of which a film 500 nm thick on a mirror, with no reflection at its front, absorbs 3.0. With only the radiative loss of a perfect absorber with that gap, a film's efficiency would be 5.3%.", "The remaining notes are on the crystal's structure and ground state.", "Another structure of this formula, one from Alexandria in space group R-3, lies 64 meV per atom below the crystal."]}, "run_times": {"this_property": ["HSE06 single point with band energies (20 atoms, 75 k-points, bands at 3 k-points): 50 s on 16 vCPUs (AMD EPYC).", "r²SCAN single point with independent-particle optics, 2 runs (20 atoms, 80 k-points): 31 s (1 k-point for the optics, 26 empty bands) and 11 min (55 empty bands) on 4 vCPUs (AMD EPYC).", "Together these used 60 vCPU-minutes."]}}